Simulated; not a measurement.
{"formula": "Rb2LiCl3", "space_group": "Cmcm", "property": "electric field gradients and quadrupole couplings", "method": {"name": "r²SCAN+rVV10", "program": "dft", "known_error": "In our tests on 74 crystals, 83 quadrupole couplings of various elements lay typically 10% from the measured ones, and within 25% four times in five, though small ones can be far off."}, "notes": ["The gradients are for atoms at rest. Vzz is the tensor's principal value of largest size. A coupling is the size of eQVzz/h, for the isotope's tabulated quadrupole moment Q (Stone, IAEA, INDC(NDS)-0833, 2021). A site's number counts its element's sites in the structure's order.", "The remaining notes are on the crystal's structure and ground state.", "The gap of a halide in r²SCAN+rVV10 is typically 25 to 35% too narrow, by our tests."], "values": {"sites": {"Rb1": {"Vzz_1e21_V_per_m2": 2.19, "asymmetry": 0.02, "isotope": "87Rb", "quadrupole_coupling_size_MHz": 7.06, "highest_NQR_line_MHz": 3.53}, "Rb2": {"Vzz_1e21_V_per_m2": -1.47, "asymmetry": 0.28, "isotope": "87Rb", "quadrupole_coupling_size_MHz": 4.75, "highest_NQR_line_MHz": 2.41}, "Li": {"Vzz_1e21_V_per_m2": 0.02, "asymmetry": 0.37, "isotope": "7Li", "quadrupole_coupling_size_MHz": 0.019, "highest_NQR_line_MHz": 0.01}, "Cl1": {"Vzz_1e21_V_per_m2": 2.28, "asymmetry": 0.36, "Vzz_axis": "along a", "isotope": "35Cl", "quadrupole_coupling_size_MHz": 4.51, "highest_NQR_line_MHz": 2.3}, "Cl2": {"Vzz_1e21_V_per_m2": 1.33, "asymmetry": 0.11, "Vzz_axis": "at 18° to its shortest bond (to Li)", "isotope": "35Cl", "quadrupole_coupling_size_MHz": 2.63, "highest_NQR_line_MHz": 1.32}}}, "structure": {"cell": {"a": 4.025, "b": 22.087, "c": 7.366}, "sites": [["Rb", "4c", 0, 0.0044, 0.25], ["Rb", "4c", 0, 0.8253, 0.25], ["Li", "4c", 0, 0.6512, 0.25], ["Cl", "4c", 0, 0.2092, 0.25], ["Cl", "8f", 0, 0.4132, 0.0039]], "relaxed_in": "r²SCAN+rVV10", "starting_structure": "a calculated one, made by putting other elements into a structure from the Materials Project or the Crystallography Open Database and relaxing it with the learned potential PET-OMat"}, "ground_state": {"method": "r²SCAN+rVV10", "program": "dft", "energy_above_hull_meV_per_atom": 2, "magnetic_order": "none"}, "notes_on_the_results": {"notes": ["By Löwdin's projections, Cl1's p orbital along the axis of Vzz holds 1.91 electrons, and the two across it 1.94 each on average; Cl2's p orbital along the axis of Vzz holds 1.92 electrons, and the two across it 1.94 each on average. These counts move charge from anions to cations, so they compare only between sites with like neighbours, and to about 0.03 electron. In our tests an imbalance of under 0.2 electron followed the gradient poorly."]}, "run_times": {"this_property": ["r²SCAN+rVV10 single point with electric field gradients (12 atoms, 135 k-points): 23 s on 4 vCPUs (Intel Xeon).", "r²SCAN+rVV10 single point (12 atoms, 135 k-points): 24 s on 4 vCPUs (Intel Xeon).", "Together these used 3.1 vCPU-minutes."]}}